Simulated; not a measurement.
{"material": "SrHf₀.₂₅Ti₀.₇₅O₃/K₀.₅Ag₀.₅NbO₃ on K₀.₅Ag₀.₅NbO₃(001)", "family": "junctions of perovskite oxides", "design": {"substrate": "K0.5Ag0.5NbO3", "face": "001", "first": "SrHf0.25Ti0.75O3", "second": "K0.5Ag0.5NbO3"}, "junction": "SrHf₀.₂₅Ti₀.₇₅O₃/K₀.₅Ag₀.₅NbO₃ on K₀.₅Ag₀.₅NbO₃(001)", "structure": "perovskite", "substrate": "K₀.₅Ag₀.₅NbO₃", "face": "(001)", "method": {"program": "dft", "version": "0.2.0 for most permittivities and relaxations of superlattices", "settings": "PAW at 520 eV. Each layer is relaxed in r²SCAN as a strained bulk crystal. Its band edges are those of a dielectric-dependent hybrid, which is PBE0 with its share of exact exchange set once to the inverse of the layer's electronic permittivity in r²SCAN. r²SCAN adds the shifts from a finer k-mesh and from spin–orbit coupling. The potentials at the atoms of an r²SCAN superlattice line up the two layers, whose middles are held while the interfaces relax, and the barriers are the mean of its two interfaces'."}, "check_against_measurements": {"summary": "The barrier for holes was compared with five measured junctions (Schafranek et al., 2011; Treske et al., 2015; Baniecki et al., 2017; Kim et al., 2019; Hoffmann et al., 2026), which are too few for a verdict. Two of the five are photoemission values that their authors think 0.3 and 0.4 eV too small, and two more junctions were left out since laboratories disagree. Its mean error was 0.58 eV in a value, more than the measured values' mean size of 0.34 eV, and 0.43 eV in a change between two junctions, which beats predicting no change (0.73 eV) only through one of the five. Two barriers calculated as 1.1 eV were measured as 0.16 and 0.30 eV, and one calculated as −0.54 eV as 0.15 eV. HSE06, which hadn't been chosen beforehand, did better on the same five, with 0.37 eV in a value and 0.16 eV in a change. The barrier for electrons did worse than predicting no change, with a mean error of 1.2 eV on six junctions, whose values were derived from valence offsets and gaps, or from tunnelling fits that their authors call underestimates (Kim et al., 2017 and 2019; Cho et al., 2021). Alloys and the gaps are unchecked.", "properties": {"barrier for holes": {"bar": "missed, with too few cases, an error in a change of 0.43 eV, against a bar of 0.35 and 0.73 for predicting no change, and an error in a value of 0.58 eV, against a bar of 0.17", "least_change_taken_as_resolved": "0.75 eV"}}, "failed": {"barrier for electrons": "an error in a change of 0.83 eV, against a bar of 0.13 and 0.27 for predicting no change"}}, "warnings": "An alloy is one small ordered cell, the interfaces are undoped, and the atoms don't vibrate. Whether a layer could be grown, or would relax its strain, separate or take another structure, is untested. Each bulk layer keeps a centre of inversion, so a ferroelectric is calculated unpolarised. The superlattice's free planes can polarise. In five junctions with a titanate, barring their moves in the plane changed the r²SCAN line-up by up to 0.05 eV. Relaxed in the DFT code's r²SCAN, eleven alloys' lattice constants lay from 0.1% below to 0.8% above the interpolated ones, so an alloy's strains can be out by that much. Two B cations in equal amounts are in rock-salt order, whose gap may be far from a random alloy's. The layers share an AO plane at one interface and a BO₂ plane at the other, and the barriers are the mean of the two. Those planes leave no charge even where the cations' valences differ, so any electron gas is left out.", "definitions": "The barrier for electrons is the second layer's conduction edge less the first's, and that for holes is the first's valence edge less the second's. Of the four methods, the last is the result, and the only one that the check against measurements speaks of. The substrate only sets the lattice in the plane. Strain is positive under tension, against a lattice that in an alloy is interpolated linearly between calculated ones.", "barriers_from_the_first_layer_into_the_second_eV": {"r²SCAN": {"electrons": -0.332, "holes": -0.186}, "HSE06": {"electrons": -0.542, "holes": -0.177}, "dielectric-dependent hybrid": {"electrons": -0.571, "holes": -0.366}, "that hybrid with spin–orbit coupling": {"electrons": -0.582, "holes": -0.379}}, "calculated_alignment": "straddling (type I)", "layers": [{"material": "SrHf₀.₂₅Ti₀.₇₅O₃", "is_an_ordered_model_of_an_alloy": true, "strains_along_the_cell_vectors_in_the_plane_percent": [0.27, 0.27], "principal_strains_in_the_plane_percent": [0.27, 0.27], "strain_along_the_growth_percent": 0.28, "mean_bonds_A": {"Hf–O": 2.059, "Ti–O": 1.97}, "mean_B_O_B_angles_degrees": {"in the plane": 167.5, "across the plane": 172.6}, "electronic_permittivity_r2scan": 5.19, "share_of_exact_exchange": 0.193, "orbitals_of_the_edges_r2scan": {"valence": {"O 2p": 0.996}, "conduction": {"Ti 3d": 0.995}}, "gap_eV": {"r²SCAN": 2.381, "HSE06": 3.475, "dielectric-dependent hybrid": 3.695, "that hybrid with spin–orbit coupling": 3.692}, "structure_before_relaxing_A": {"symbols": ["O", "O", "O", "O", "O", "O", "O", "O", "O", "O", "O", "O", "Hf", "Ti", "Ti", "Ti", "Sr", "Sr", "Sr", "Sr"], "cell": [[5.603, 0.0, 0.0], [0.0, 5.603, 0.0], [0.0, 0.0, 7.8893]], "positions": [[1.260675, 1.540825, -0.197248], [4.062175, 1.260675, 0.197248], [1.540825, 4.342325, -0.197248], [4.342325, 4.062175, 0.197248], [0.280128, 0.0, 1.972325], [2.521372, 2.8015, 1.972325], [1.260675, 1.540825, 4.141898], [4.062175, 1.260675, 3.747402], [1.540825, 4.342325, 4.141898], [4.342325, 4.062175, 3.747402], [-0.280128, 0.0, 5.916975], [3.081628, 2.8015, 5.916975], [0.0, 0.0, 0.0], [2.8015, 2.8015, 0.0], [0.0, 0.0, 3.94465], [2.8015, 2.8015, 3.94465], [2.8015, 0.0, 1.972325], [0.0, 2.8015, 1.972325], [2.8015, 0.0, 5.916975], [0.0, 2.8015, 5.916975]]}, "structure_after_relaxing_A": {"symbols": ["O", "O", "O", "O", "O", "O", "O", "O", "O", "O", "O", "O", "Hf", "Ti", "Ti", "Ti", "Sr", "Sr", "Sr", "Sr"], "cell": [[5.603, 0.0, 0.0], [0.0, 5.603, 0.0], [0.00303, -0.019706, 7.924092]], "positions": [[1.218159, 1.646859, 7.835509], [3.93614, 1.214483, 0.086228], [1.669889, 4.368811, 7.837864], [4.387871, 3.936435, 0.088583], [0.133243, 0.000622, 2.044986], [2.678769, 2.804912, 1.999607], [1.445645, 1.349544, 4.046979], [4.245539, 1.434542, 3.87678], [1.36049, 4.148752, 4.047312], [4.160385, 4.23375, 3.877113], [5.472787, -0.020328, 5.879106], [2.92726, 2.778382, 5.924485], [0.0, -0.0, -0.0], [2.8015, 2.8015, -0.0], [0.001515, -0.009853, 3.962046], [2.803015, 2.791647, 3.962046], [2.795822, -0.023429, 2.047183], [0.008578, 2.782899, 2.047807], [2.810207, 0.003723, 5.876909], [-0.005549, 2.800395, 5.876285]]}}, {"material": "K₀.₅Ag₀.₅NbO₃", "is_an_ordered_model_of_an_alloy": true, "strains_along_the_cell_vectors_in_the_plane_percent": [0.0, 0.0], "principal_strains_in_the_plane_percent": [0.0, 0.0], "strain_along_the_growth_percent": 0.51, "mean_bonds_A": {"Nb–O": 1.986}, "mean_B_O_B_angles_degrees": {"in the plane": 175.0, "across the plane": 174.5}, "electronic_permittivity_r2scan": 6.21, "share_of_exact_exchange": 0.161, "orbitals_of_the_edges_r2scan": {"valence": {"O 2p": 0.817, "Ag 4d": 0.181}, "conduction": {"Nb 4d": 1.0}}, "gap_eV": {"r²SCAN": 1.863, "HSE06": 2.756, "dielectric-dependent hybrid": 2.758, "that hybrid with spin–orbit coupling": 2.731}, "structure_before_relaxing_A": {"symbols": ["O", "O", "O", "O", "O", "O", "O", "O", "O", "O", "O", "O", "Nb", "Nb", "Nb", "Nb", "K", "Ag", "K", "Ag"], "cell": [[5.603, 0.0, 0.0], [0.0, 5.603, 0.0], [0.0, 0.0, 7.924]], "positions": [[1.260675, 1.540825, -0.198096], [4.062175, 1.260675, 0.198096], [1.540825, 4.342325, -0.198096], [4.342325, 4.062175, 0.198096], [0.280156, 0.0, 1.981], [2.521344, 2.8015, 1.981], [1.260675, 1.540825, 4.160096], [4.062175, 1.260675, 3.763904], [1.540825, 4.342325, 4.160096], [4.342325, 4.062175, 3.763904], [-0.280156, 0.0, 5.943], [3.081656, 2.8015, 5.943], [0.0, 0.0, 0.0], [2.8015, 2.8015, 0.0], [0.0, 0.0, 3.962], [2.8015, 2.8015, 3.962], [2.8015, 0.0, 1.981], [0.0, 2.8015, 1.981], [2.8015, 0.0, 5.943], [0.0, 2.8015, 5.943]]}, "structure_after_relaxing_A": {"symbols": ["O", "O", "O", "O", "O", "O", "O", "O", "O", "O", "O", "O", "Nb", "Nb", "Nb", "Nb", "K", "Ag", "K", "Ag"], "cell": [[5.603, 0.0, 0.0], [0.0, 5.603, 0.0], [0.0, 0.0, 7.964309]], "positions": [[1.358058, 1.443508, 7.86889], [4.159883, 1.35847, 0.001757], [1.443117, 4.24453, 7.962552], [4.244942, 4.159492, 0.095419], [0.054377, 0.077967, 1.991077], [2.720238, 2.749438, 1.991077], [1.358058, 1.443508, 4.077573], [4.159883, 1.35847, 3.980398], [1.443117, 4.24453, 3.983911], [4.244942, 4.159492, 3.886736], [5.548623, -0.077967, 5.973231], [2.882762, 2.853562, 5.973231], [-0.0, -0.0, -0.0], [2.8015, 2.8015, -0.0], [-0.0, -0.0, 3.982154], [2.8015, 2.8015, 3.982154], [2.805236, -0.004388, 1.991077], [0.003071, 2.797601, 1.991077], [2.797764, 0.004388, 5.973231], [-0.003071, 2.805399, 5.973231]]}}], "superlattice": {"thicknesses_A": {"K₀.₅Ag₀.₅NbO₃": 21.9, "SrHf₀.₂₅Ti₀.₇₅O₃": 25.8}, "atoms_held": [1, 3, 6, 8, 11, 14, 17, 20, 23, 26, 29, 31, 34, 36, 39, 42, 45, 48, 51, 53, 56, 59, 63, 66, 70, 73, 76, 79, 82, 85, 89, 92, 95, 98, 102, 105, 108, 111, 115, 118], "structure_before_relaxing_A": {"symbols": ["O", "O", "O", "O", "O", "O", "O", "O", "O", "O", "O", "O", "O", "O", "O", "O", "O", "O", "O", "O", "O", "O", "O", "O", "O", "O", "O", "O", "O", "O", "O", "O", "O", "Nb", "Nb", "Nb", "Nb", "Nb", "Nb", "Nb", "Nb", "Nb", "Nb", "Nb", "K", "K", "K", "Ag", "Ag", "Ag", "K", "K", "Ag", "Ag", "Ag", "O", "O", "O", "O", "O", "O", "O", "O", "O", "O", "O", "O", "O", "O", "O", "O", "O", "O", "O", "O", "O", "O", "O", "O", "O", "O", "O", "O", "O", "O", "O", "O", "O", "O", "O", "O", "O", "O", "O", "Hf", "Hf", "Hf", "Ti", "Ti", "Ti", "Ti", "Ti", "Ti", "Ti", "Ti", "Ti", "Ti", "Sr", "Sr", "Sr", "Sr", "Sr", "Sr", "Sr", "Sr", "Sr", "Sr", "Sr", "Sr", "Sr"], "cell": [[5.603, 0.0, 0.0], [0.0, 5.603, 0.0], [0.009848, -0.064045, 47.655149]], "positions": [[1.367905, 1.379463, 47.55973], [1.358058, 1.443508, 7.86889], [1.358058, 1.443508, 15.833199], [4.159883, 1.35847, 7.966066], [4.159883, 1.35847, 15.930375], [1.452964, 4.180486, 47.653392], [1.443117, 4.24453, 7.962552], [1.443117, 4.24453, 15.926861], [4.244942, 4.159492, 8.059728], [4.244942, 4.159492, 16.024037], [0.054377, 0.077967, 1.991077], [0.054377, 0.077967, 9.955386], [0.054377, 0.077967, 17.919695], [2.720238, 2.749438, 1.991077], [2.720238, 2.749438, 9.955386], [2.720238, 2.749438, 17.919695], [1.358058, 1.443508, 4.077573], [1.358058, 1.443508, 12.041882], [1.358058, 1.443508, 20.006191], [4.159883, 1.35847, 3.980398], [4.159883, 1.35847, 11.944707], [4.159883, 1.35847, 19.909016], [1.443117, 4.24453, 3.983911], [1.443117, 4.24453, 11.94822], [1.443117, 4.24453, 19.912529], [4.244942, 4.159492, 3.886736], [4.244942, 4.159492, 11.851045], [4.244942, 4.159492, 19.815354], [5.548623, 5.525033, 5.973231], [5.548623, 5.525033, 13.93754], [2.882762, 2.853562, 5.973231], [2.882762, 2.853562, 13.93754], [2.882762, 2.853562, 21.901849], [-0.0, -0.0, 0.0], [5.603, -0.0, 7.964309], [5.603, -0.0, 15.928618], [2.8015, 2.8015, 7.964309], [2.8015, 2.8015, 15.928618], [5.603, -0.0, 3.982154], [5.603, -0.0, 11.946463], [5.603, -0.0, 19.910772], [2.8015, 2.8015, 3.982154], [2.8015, 2.8015, 11.946463], [2.8015, 2.8015, 19.910772], [2.805236, 5.598612, 1.991077], [2.805236, -0.004388, 9.955386], [2.805236, -0.004388, 17.919695], [0.003071, 2.797601, 1.991077], [0.003071, 2.797601, 9.955386], [5.606071, 2.797601, 17.919695], [2.797764, 0.004388, 5.973231], [2.797764, 0.004388, 13.93754], [5.599929, 2.805399, 5.973231], [5.599929, 2.805399, 13.93754], [5.599929, 2.805399, 21.901849], [1.215887, 1.661638, 23.79429], [1.218917, 1.641932, 31.718382], [1.221947, 1.622226, 39.642474], [3.936898, 1.209556, 23.969101], [3.939928, 1.189851, 31.893193], [3.942958, 1.170144, 39.817285], [3.93614, 1.214483, 0.086228], [1.667617, 4.38359, 23.796645], [1.670647, 4.363884, 31.720737], [1.673677, 4.344178, 39.644829], [4.388629, 3.931509, 23.971456], [4.391659, 3.911803, 31.895548], [4.394689, 3.892097, 39.81964], [4.387871, 3.936435, 0.088583], [0.134001, -0.004305, 25.927859], [0.137031, -0.024011, 33.851951], [0.140061, -0.043717, 41.776043], [2.679527, 2.799986, 25.88248], [2.682557, 2.78028, 33.806572], [2.685587, 2.760574, 41.730664], [1.446403, 1.344618, 27.929852], [1.449433, 1.324912, 35.853944], [1.452463, 1.305206, 43.778036], [4.246297, 1.429616, 27.759653], [4.249327, 1.40991, 35.683745], [4.252357, 1.390204, 43.607837], [1.361248, 4.143826, 27.930185], [1.364278, 4.12412, 35.854277], [1.367308, 4.104413, 43.778369], [4.161143, 4.228824, 27.759986], [4.164173, 4.209118, 35.684078], [4.167203, 4.189411, 43.60817], [5.470515, -0.005549, 21.837887], [5.473545, -0.025255, 29.761979], [5.476575, -0.044961, 37.686071], [5.479605, 5.538333, 45.610163], [2.928018, 2.773456, 29.807358], [2.931048, 2.753749, 37.73145], [2.934078, 2.734044, 45.655542], [5.603758, -0.004927, 23.882873], [5.606788, -0.024633, 31.806965], [5.609818, -0.044339, 39.731057], [2.802258, 2.796573, 23.882873], [2.805288, 2.776868, 31.806965], [2.808318, 2.757161, 39.731057], [2.8015, 2.8015, 0.0], [5.605273, -0.01478, 27.844919], [5.608303, -0.034486, 35.769011], [5.611333, -0.054192, 43.693103], [2.803773, 2.786721, 27.844919], [2.806803, 2.767015, 35.769011], [2.809833, 2.747309, 43.693103], [2.79658, -0.028356, 25.930056], [2.79961, 5.554938, 33.854148], [2.80264, 5.535232, 41.77824], [0.009336, 2.777972, 25.93068], [0.012366, 2.758266, 33.854772], [0.015396, 2.73856, 41.778864], [2.807935, 0.018502, 21.83569], [2.810965, -0.001204, 29.759782], [2.813995, -0.02091, 37.683874], [2.817025, -0.040616, 45.607966], [5.598209, 2.795468, 29.759158], [5.601239, 2.775762, 37.68325], [5.604269, 2.756056, 45.607342]]}, "structure_after_relaxing_A": {"symbols": ["O", "O", "O", "O", "O", "O", "O", "O", "O", "O", "O", "O", "O", "O", "O", "O", "O", "O", "O", "O", "O", "O", "O", "O", "O", "O", "O", "O", "O", "O", "O", "O", "O", "Nb", "Nb", "Nb", "Nb", "Nb", "Nb", "Nb", "Nb", "Nb", "Nb", "Nb", "K", "K", "K", "Ag", "Ag", "Ag", "K", "K", "Ag", "Ag", "Ag", "O", "O", "O", "O", "O", "O", "O", "O", "O", "O", "O", "O", "O", "O", "O", "O", "O", "O", "O", "O", "O", "O", "O", "O", "O", "O", "O", "O", "O", "O", "O", "O", "O", "O", "O", "O", "O", "O", "O", "Hf", "Hf", "Hf", "Ti", "Ti", "Ti", "Ti", "Ti", "Ti", "Ti", "Ti", "Ti", "Ti", "Sr", "Sr", "Sr", "Sr", "Sr", "Sr", "Sr", "Sr", "Sr", "Sr", "Sr", "Sr", "Sr"], "cell": [[5.603, 0.0, 0.0], [0.0, 5.603, 0.0], [0.009848, -0.064045, 47.655149]], "positions": [[1.394708, 1.339559, 47.435852], [1.358058, 1.443508, 7.86889], [1.3019, 1.50885, 15.76657], [4.159883, 1.35847, 7.966066], [4.133158, 1.365814, 15.946256], [1.470626, 4.158883, 47.515853], [1.443117, 4.24453, 7.962552], [1.477994, 4.317153, 15.927181], [4.244942, 4.159492, 8.059728], [4.257488, 4.172262, 16.060307], [0.06918, 0.080917, 1.966987], [0.054377, 0.077967, 9.955386], [0.111537, 0.167585, 17.92044], [2.659053, 2.75551, 1.964168], [2.720238, 2.749438, 9.955386], [2.610642, 2.710655, 17.915442], [1.262221, 1.519231, 4.084884], [1.358058, 1.443508, 12.041882], [1.30283, 1.484855, 20.167909], [4.078621, 1.30212, 3.944501], [4.159883, 1.35847, 11.944707], [4.025145, 1.178365, 19.936164], [1.461972, 4.312514, 3.970034], [1.443117, 4.24453, 11.94822], [1.621254, 4.364314, 19.986495], [4.266765, 4.131164, 3.846366], [4.244942, 4.159492, 11.851045], [4.409422, 3.995796, 19.618503], [5.534962, 5.516552, 5.968008], [5.548623, 5.525033, 13.93754], [2.867871, 2.855163, 5.96179], [2.882762, 2.853562, 13.93754], [3.056578, 2.92322, 21.866872], [0.028819, 0.091961, 0.043375], [5.603, 0.0, 7.964309], [5.618657, -0.103921, 15.910667], [2.8015, 2.8015, 7.964309], [2.7924, 2.696279, 15.952613], [5.716388, 0.021525, 4.017079], [5.603, 0.0, 11.946463], [5.607496, 0.118104, 19.879997], [2.926705, 2.798883, 3.913904], [2.8015, 2.8015, 11.946463], [2.872699, 2.925075, 19.954626], [2.840505, 5.610918, 1.936271], [2.805236, -0.004388, 9.955386], [2.824139, -0.019654, 17.894208], [0.095732, 2.879152, 1.925986], [0.003071, 2.797601, 9.955386], [5.662649, 2.785885, 17.899657], [2.822396, 0.005641, 5.975778], [2.797764, 0.004388, 13.93754], [5.64756, 2.82809, 5.981042], [5.599929, 2.805399, 13.93754], [5.616968, 2.857626, 22.044693], [1.279977, 1.60904, 23.664342], [1.218917, 1.641932, 31.718382], [1.21952, 1.624389, 39.638937], [3.970719, 1.260123, 23.991296], [3.939928, 1.189851, 31.893193], [3.937264, 1.164104, 39.798743], [4.163469, 1.335588, -0.092123], [1.640592, 4.368377, 23.899757], [1.670647, 4.363884, 31.720737], [1.674891, 4.343924, 39.673691], [4.287039, 4.035771, 24.192147], [4.391659, 3.911803, 31.895548], [4.395681, 3.889742, 39.841885], [4.264934, 4.100208, 0.038333], [0.179217, 0.12606, 25.929662], [0.137031, -0.024011, 33.851951], [0.105229, -0.000388, 41.795329], [2.612184, 2.710872, 25.890475], [2.682557, 2.78028, 33.806572], [2.683302, 2.713391, 41.743325], [1.455543, 1.382052, 28.00797], [1.449433, 1.324912, 35.853944], [1.405612, 1.303997, 43.838529], [4.231883, 1.459101, 27.782173], [4.249327, 1.40991, 35.683745], [4.208317, 1.373905, 43.676942], [1.367583, 4.180169, 27.909435], [1.364278, 4.12412, 35.854277], [1.352318, 4.118702, 43.754125], [4.187432, 4.246771, 27.703346], [4.164173, 4.209118, 35.684078], [4.152279, 4.161868, 43.600364], [5.400773, -0.245121, 21.817848], [5.459239, -0.02821, 29.758677], [5.476575, -0.044961, 37.686071], [5.479557, 5.45098, 45.659409], [2.943104, 2.824418, 29.812197], [2.931048, 2.753749, 37.73145], [2.909482, 2.797734, 45.667737], [5.596707, -0.008376, 23.862754], [5.606788, -0.024633, 31.806965], [5.617354, -0.043465, 39.743314], [2.81024, 2.819997, 23.979482], [2.805288, 2.776868, 31.806965], [2.817011, 2.74763, 39.739405], [2.842675, 2.90334, -0.007504], [5.609393, -0.1065, 27.828102], [5.608303, -0.034486, 35.769011], [5.703779, -0.042463, 43.733059], [2.800938, 2.683693, 27.87755], [2.806803, 2.767015, 35.769011], [2.89988, 2.766708, 43.703811], [2.810433, -0.055763, 25.927507], [2.79961, 5.554938, 33.854148], [2.84033, 5.539614, 41.785595], [0.012735, 2.736121, 25.919339], [0.012366, 2.758266, 33.854772], [0.05377, 2.740454, 41.800167], [2.769597, 0.113746, 21.979066], [2.819214, -0.049023, 29.766658], [2.813995, -0.02091, 37.683874], [2.857269, -0.023305, 45.641783], [5.593559, 2.766134, 29.764703], [5.601239, 2.775762, 37.68325], [5.648607, 2.793444, 45.669578]]}}, "run_times": ["r²SCAN relaxation of a strained layer in the DFT code, 4 runs (20 atoms): 37 to 67 s each on 16 vCPUs (AMD EPYC, Intel Xeon).", "r²SCAN bands and permittivity of a strained layer in the DFT code, 2 runs (20 atoms): 101 to 144 s each on 16 vCPUs (AMD EPYC, Intel Xeon).", "r²SCAN, HSE06, dielectric-dependent hybrid and spin–orbit levels of a strained layer in the DFT code, 2 runs (20 atoms): 152 to 316 s each on 16 vCPUs (AMD EPYC).", "r²SCAN relaxation of the superlattice (120 atoms): 362 s on 16 vCPUs (AMD EPYC)."]}